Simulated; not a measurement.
{"formula": "LaPO", "space_group": "Cmcm", "property": "relaxed structure and formation energy", "method": {"name": "r²SCAN", "program": "dft", "known_error": "On oxides and halides in our tests, it missed measured formation enthalpies by 0.07 eV per atom and volumes by 1% on average. Its competing phases and elements may have used one too. Put on one zero, their energies agreed within 0.13 meV per atom in nine of ten, but about one magnetic run in fifty ended in another state."}, "notes": ["A learned potential took the relaxation's first steps, and DFT finished it. No distortion of lower symmetry was looked for, except any that an order of spins or orbitals brings, so the crystal may be unstable against one.", "The hull is built from a list of measured and predicted phases of these elements, in the same method. Most of those were relaxed by a learned potential and then loosely by DFT, which in a few left the potential's cell as it was.", "The states at the Fermi level are averaged over about 0.1 eV.", "The formation energy is relative to double hcp La, black P (measured enthalpies usually start from red P or else from white P, which lies higher) and O₂ molecules.", "Our list of phases has no other structure of this formula, so none was compared."], "values": {"formation_energy_eV_per_atom": -2.544, "energy_above_hull_meV_per_atom": 17, "cohesive_energy_eV_per_atom": 5.93, "band_gap_eV": 0.0, "states_at_fermi_level_per_eV_per_atom": 0.17, "unenhanced_sommerfeld_coefficient_mJ_per_K2_per_mol_of_atoms": 0.39, "density_g_per_cm3": 5.41, "volume_Å3_per_atom": 19.01, "magnetic_order": "none", "dimensions_of_bonding": 3, "is_polar": false, "nearest_neighbours_Å": {"P–P": 2.26, "La–O": 2.38}, "neighbours": {"La": "4 O at 2.38 Å and 4 P at 3.33 Å [2 more P at 3.45 Å]", "P": "2 P at 2.26 Å (123° apart) and 4 La at 3.33 Å", "O": "4 La at 2.38 Å"}, "shortest_distances_of_other_pairs_Å": {"La–La": 3.78}, "lowest_mixture_of_other_formulas": [{"formula": "LaP", "space_group": "Fm-3m", "share_of_atoms": 0.5, "formation_energy_eV_per_atom": -1.823, "structure_is_from": "the Materials Project"}, {"formula": "LaPO4", "space_group": "P2_1/c", "share_of_atoms": 0.5, "formation_energy_eV_per_atom": -3.298, "structure_is_from": "the Materials Project"}], "energy_above_that_mixture_meV_per_atom": 17}, "structure": {"cell": {"a": 4.144, "b": 13.804, "c": 3.988}, "sites": [["La", "4c", 0, 0.1609, 0.25], ["P", "4c", 0, 0.4612, 0.25], ["O", "4c", 0, 0.7452, 0.25]], "relaxed_in": "r²SCAN", "before_relaxation": {"source": "a calculated one from the Alexandria database", "space_group": "Cmcm", "cell": {"a": 4.104, "b": 13.693, "c": 4.119}, "sites": [["La", "4c", 0, 0.1613, 0.25], ["P", "4c", 0, 0.4668, 0.25], ["O", "4c", 0, 0.7488, 0.25]]}}, "notes_on_the_results": {"notes": ["Through its 4 P and 4 O, La shares faces with 4 La, edges with 4 La, and corners with 4 La.", "The relaxed crystal is itself among the listed phases, one from Alexandria.", "No lower state came from starting with parallel spins.", "Its electrons could fill whole bands, but these overlap the next by at least 1.09 eV."]}, "run_times": {"relaxation_and_ground_state": ["The learned potential PET-MAD, first guess at the structure, which DFT may not use (6 atoms): 11 s on 4 vCPUs (Intel Xeon).", "r²SCAN single point, 5 runs (6 atoms): from 3 s (280 k-points, light settings) to 14 s (792 k-points) on 4 vCPUs, summing to 41 s.", "r²SCAN relaxation, 2 runs (6 atoms): 24 s (336 k-points, 7 steps) and 32 s (792 k-points, 6 steps) on 4 vCPUs (Intel Xeon).", "r²SCAN single point with band energies (6 atoms, 400 k-points, bands at 296 k-points): 9 s on 4 vCPUs (AMD EPYC 9R45).", "Together these used 7.8 vCPU-minutes."]}}